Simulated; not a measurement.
{"formula": "LiAc2MoO6", "space_group": "P2_1/c", "property": "refractive index and optical absorption", "method": {"name": "r²SCAN+U by independent particles, moved to HSE06's gap, without excitons, local fields, phonons or spin–orbit coupling", "program": "dft", "known_error": "We have no test on magnets, and in our tests on 54 other crystals with direct gaps over 1.2 eV, it missed the refractive index measured below the gap by 3% on average."}, "notes": ["In a magnet one shift for all transitions is crude, and those within an ion's own shell, which colour many such crystals, are missing.", "Spin–orbit coupling, which is left out, may change the gap and this spectrum.", "The onsets share the error of HSE06's gap. In our one test on a magnet of a 4d or 5d metal HSE06's gap was about 2 eV wider than the measured one, and in 44 magnetic insulators of 3d metals it missed by 0.7 eV on average.", "The remaining notes are on the crystal's structure and ground state.", "The gap in r²SCAN+U may be too narrow, but a U on Mo or W can also open a gap in a crystal that is really a metal.", "r²SCAN+U can choose the wrong magnetic order, or give one to a crystal that really has none.", "A U can give moments to a compound with one d electron that really has none, as it does the metal SrVO₃, and VO₂, whose ions really pair."], "caution": "Some of these results are doubtful; see the notes after them.", "values": {"refractive_index_at_long_wavelengths": 2.25, "electronic_permittivity": 5.08, "refractive_index_at_589_nm": 2.05, "refractive_index_at_589_nm_by_polarisation": {"nearly perpendicular to the ab plane": 1.88, "at 8° from a": 2.09, "along b": 2.16}, "birefringence_at_long_wavelengths": 0.046, "birefringence_at_589_nm": 0.275, "abbe_number": null, "onset_of_direct_absorption_at_1_per_μm_eV": 1.75, "onset_above_band_gap_eV": 0.25, "onset_of_direct_absorption_at_10_per_μm_eV": 1.95, "direct_absorption_at_589_nm_per_μm": 4.6, "efficiency_of_an_ideal_solar_cell_0.5_μm_thick_by_direct_absorption_percent": 14.1}, "structure": {"cell": {"a": 5.724, "b": 5.634, "c": 9.977, "beta": 125.5}, "sites": [["Li", "2a", 0, 0, 0], ["Ac", "4e", 0.2504, 0.0293, 0.7466], ["Mo", "2d", 0.5, 0, 0.5], ["O", "4e", 0.1918, 0.0056, 0.2585], ["O", "4e", 0.2598, 0.71, 0.0348], ["O", "4e", 0.3303, 0.2329, 0.0351]], "relaxed_in": "r²SCAN+U (U = 2.7 eV on Mo)", "starting_structure": "a guess, made by putting other elements into another crystal's structure, and relaxing or resizing it with learned potentials"}, "ground_state": {"method": "r²SCAN+U", "program": "dft", "energy_above_hull_meV_per_atom": 0, "magnetic_order": "ferromagnetic"}, "notes_on_the_results": {"notes": ["Every transition is moved up by 0.32 eV, which makes the least direct gap 1.50 eV, as in HSE06. That is also its band gap.", "The transition across r²SCAN+U's least direct gap, at Γ, is forbidden or nearly so: its Kane energy 2|p|²/m is under 0.01 eV. The first transition at that point whose mean Kane energy is 1 eV or more lies 2.48 eV higher.", "Some polarisation reaches 1 per μm at 1.70 eV, and at 1.82 eV all of them do, a spread of 0.13 eV. The first polarisation lies at 14° from c and the last nearly perpendicular to the bc plane, 70° apart.", "Up to 9 eV, the mean ε₂, smoothed by 0.1 eV, has peaks of 1.6 at 2.0 eV and 3.7 at 5.1 eV.", "Light of 589 nm lies above the direct gap, so the index there is the real part of a complex one, which we haven't tested and which can change fast with the wavelength. The mean index doesn't rise from 656 nm to 486, where it is 2.60 and 2.27, so it has no Abbe number.", "Sunlight (AM1.5G) offers 28.9 mA/cm² above the band gap of 1.50 eV, of which a film 500 nm thick on a mirror, with no reflection at its front, absorbs 12.9. With only the radiative loss of a perfect absorber with that gap, a film's efficiency would be 14.1%.", "HSE06 can hold up moments and open a false gap in a compound of a 4d or 5d metal that is really a metal, as many ruthenates and molybdates are."]}, "run_times": {"this_property": ["HSE06 single point with band energies, 2 runs (20 atoms, 36 k-points, bands at 6 k-points, spin-polarised): 48 s to 1.9 min each on 32 vCPUs.", "PBEsol+U single point, 2 runs (20 atoms, 12 k-points, spin-polarised): 26 to 30 s each on 4 vCPUs (Intel Xeon).", "PBEsol+U search for the lowest filling of the orbitals (20 atoms, 12 k-points, spin-polarised, light settings): 3.4 min on 4 vCPUs (Intel Xeon).", "r²SCAN+U single point with independent-particle optics, 2 runs (20 atoms, 160 k-points, spin-polarised): 98 s (1 k-point for the optics, 84 empty bands) and 40 min (116 empty bands, k·p interpolation between the k-points) on 16 vCPUs (Intel Xeon).", "Together these used 13 vCPU-hours."]}}